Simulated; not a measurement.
{"formula": "K2MnCl2F4", "space_group": "I4/mmm", "property": "refractive index and optical absorption", "method": {"name": "r²SCAN+U by independent particles, moved to HSE06's gap, without excitons, local fields, phonons or spin–orbit coupling", "program": "dft", "known_error": "We have no test on magnets, and in our tests on 54 other crystals with direct gaps over 1.2 eV, it missed the refractive index measured below the gap by 3% on average."}, "notes": ["In a magnet one shift for all transitions is crude, and those within an ion's own shell, which colour many such crystals, are missing.", "The onsets share the error of HSE06's gap. In our tests on 44 magnetic insulators of 3d metals, HSE06 missed the measured gap, mostly an edge of absorption, by 0.7 eV on average, and was usually too wide.", "Coordinates of k are in the reciprocal axes of the conventional cell.", "The remaining notes are on the crystal's structure and ground state.", "In our tests on five chlorides and bromides, the gap in r²SCAN with a U was up to 1.5 eV too narrow. We have tested no fluoride, whose gap may be several eV too narrow.", "r²SCAN+U can choose the wrong magnetic order, or give one to a crystal that really has none."], "caution": "The crystal's structure or ground state is in some doubt; see the notes after the results.", "values": {"refractive_index_at_long_wavelengths": 1.64, "electronic_permittivity": 2.69, "refractive_index_at_589_nm": 1.7, "refractive_index_at_589_nm_by_polarisation": {"across c": 1.57, "along c": 1.95}, "birefringence_at_long_wavelengths": 0.272, "birefringence_at_589_nm": 0.381, "abbe_number": 12, "onset_of_direct_absorption_at_1_per_μm_eV": 3.52, "onset_above_band_gap_eV": 0.35, "onset_of_direct_absorption_at_10_per_μm_eV": 3.55, "direct_absorption_at_589_nm_per_μm": 0, "efficiency_of_an_ideal_solar_cell_0.5_μm_thick_by_direct_absorption_percent": 1.3}, "structure": {"cell": {"a": 6.647, "c": 8.62}, "sites": [["K", "4d", 0, 0.5, 0.25], ["Mn", "2a", 0, 0, 0], ["Cl", "4e", 0, 0, 0.2677], ["F", "8i", 0.272, 0, 0]], "relaxed_in": "r²SCAN+U (U = 1.7 eV on Mn)", "starting_structure": "a calculated one, made by putting other elements into a structure from the Materials Project or the Crystallography Open Database and relaxing it with the learned potential PET-OMat"}, "ground_state": {"method": "r²SCAN+U", "program": "dft", "energy_above_hull_meV_per_atom": 9, "magnetic_order": "ferromagnetic", "kind_of_order_is_decided_in_this_method": false}, "notes_on_the_results": {"notes": ["Every transition is moved up by 0.97 eV, which makes the least direct gap 3.17 eV, as in HSE06. That is also its band gap.", "The transition across r²SCAN+U's least direct gap, at the zone-boundary point k = (0, 0, 1), is forbidden or nearly so: its Kane energy 2|p|²/m is under 0.01 eV. The first transition at that point whose mean Kane energy is 1 eV or more lies 0.39 eV higher.", "Direct absorption that is under 1 per μm, but can still matter in a thick piece, begins at the least direct gap of 3.17 eV.", "Some polarisation reaches 1 per μm at 3.51 eV, and at 3.59 eV all of them do, a spread of 0.08 eV. By axis, it is first reached at 3.59 eV across c and 3.51 eV along c.", "Up to 10 eV, the mean ε₂, smoothed by 0.1 eV, has 6 peaks, of which the lowest in energy and the most prominent are 3.5 at 3.7 eV, 2.6 at 5.5 eV, 2.2 at 6.3 eV and 1.6 at 7.7 eV.", "Sunlight (AM1.5G) offers 1.1 mA/cm² above the band gap of 3.17 eV, of which a film 500 nm thick on a mirror, with no reflection at its front, absorbs 0.5. With only the radiative loss of a perfect absorber with that gap, a film's efficiency would be 1.3%.", "The remaining notes are on the crystal's structure and ground state.", "The magnetic order is undecided, since the lowest states are too close to rank with confidence.", "The gap depends on the order: in r²SCAN+U and on the same k-points, another state, with opposed spins and no net moment, has a gap that is 0.19 eV wider."]}, "run_times": {"this_property": ["HSE06 single point with band energies (9 atoms, 75 k-points, bands at 4 k-points, spin-polarised): 35 s on 16 vCPUs (Intel Xeon).", "r²SCAN+U single point with independent-particle optics (9 atoms, 6×6×6 k-mesh, 81 bands, k·p interpolation between the k-points, spin-polarised): 2.4 min on 4 vCPUs (Intel Xeon).", "r²SCAN+U single point with independent-particle optics (9 atoms, 6×6×6 k-mesh, 1 k-point for the optics, 21 empty bands, spin-polarised): 58 s on 4 vCPUs (Intel Xeon).", "Together these used 23 vCPU-minutes."]}}